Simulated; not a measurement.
{"formula": "GaTi8N4", "space_group": "I4/m", "property": "Bader charges", "method": {"name": "r²SCAN, with Bader's analysis of the density", "program": "our DFT code", "known_error": "In our tests on over 100 crystals, our DFT code's and VASP's mean charges of an element differed by 0.01 e in the median, and by about 0.3 e at most, in perchlorates, where our DFT code's match a calculation with all the electrons."}, "notes": ["Sites are numbered by element in the order of the structure's list, and are given only where an element's atoms differ by 0.05 e or more.", "A Bader charge is not an oxidation state: in a salt it's usually smaller, and in an alloy it also counts how the atoms share the space.", "Our own script averages the atoms' charges, and gives any maximum of the density on a bond between two like atoms of a non-metal or metalloid to those atoms.", "Electrons between the atoms, as in an electride, count as an atom's unless the density has a maximum there."], "structure": {"cell": {"a": 10.366, "c": 3.021}, "sites": [["Ga", "2a", 0, 0, 0], ["Ti", "8h", 0.0415, 0.3394, 0], ["Ti", "8h", 0.3161, 0.3537, 0], ["N", "8h", 0.1538, 0.6802, 0]], "relaxed_in": "r²SCAN", "starting_structure": "a calculated one from the Alexandria database"}, "values": {"mean_charges_e": {"Ga": -1.3, "Ti": 1.14, "N": -1.95}, "charges_of_unlike_sites_e": {"Ti1": 1.02, "Ti2": 1.26}, "mean_basin_volumes_Å3": {"Ga": 23.9, "Ti": 11.6, "N": 11.3}}, "ground_state": {"method": "r²SCAN", "program": "our DFT code", "energy_above_hull_meV_per_atom": 49, "magnetic_order": "none"}, "notes_on_the_results": {"notes": ["The remaining notes are on the crystal's structure and ground state.", "The crystal's relaxation began in space group C2/m with 13 atoms in the primitive cell, and ended within 0.03 Å of the higher symmetry of space group I4/m."]}, "run_times": {"this_property": ["Our DFT code, r²SCAN single point with Bader charges (13 atoms, 625 k-points): 19 s on 16 vCPUs (AMD EPYC)."]}}